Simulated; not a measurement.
{"formula": "C10H6O2S2", "space_group": "P2_1/c", "property": "effective masses", "method": {"name": "r²SCAN+rVV10 without spin–orbit coupling or phonons, as the bare bands' conductivity masses, averaged over each edge's carriers at 300 K", "program": "The DFT code and BoltzTraP2 26.3.1"}, "notes": ["A carrier's mass is the harmonic mean over directions.", "The distance to the next band is the least at one k-point, among the states within 0.1 eV of the edge.", "Coordinates of k are in the reciprocal axes of the conventional cell.", "The remaining notes are on the crystal's structure and ground state.", "In a crystal of molecules, the gap in r²SCAN+rVV10 was typically 35 to 45% narrower than by G₀W₀ in our tests."], "structure": {"cell": {"a": 7.229, "b": 4.679, "c": 13.182, "beta": 97.43}, "sites": [["C", "4e", 0.0796, 0.0452, 0.3485], ["C", "4e", 0.1271, 0.67, 0.9213], ["C", "4e", 0.2276, 0.1192, 0.2979], ["C", "4e", 0.312, 0.7458, 0.4275], ["C", "4e", 0.3955, 0.5315, 0.4985], ["H", "4e", 0.0562, 0.6458, 0.1662], ["H", "4e", 0.0307, 0.7356, 0.468], ["H", "4e", 0.2302, 0.2726, 0.2371], ["O", "4e", 0.3044, 0.0988, 0.0559], ["S", "4e", 0.4251, 0.5653, 0.8408]], "relaxed_in": "r²SCAN+rVV10", "starting_structure": "a measured one from the Crystallography Open Database"}, "values": {"electron_mass_mₑ": 4.2, "electron_masses_by_direction_mₑ": {"along [101]": 1.8, "at 22° from a": 11, "along b": 16}, "electron_density_of_states_mass_mₑ": 6.0, "effective_density_of_conduction_states_at_300_K_per_cm3": 3.7e+20, "conduction_bottom_at": "Γ", "distance_to_the_next_conduction_band_eV": 0.0, "hole_mass_mₑ": 3.8, "hole_masses_by_direction_mₑ": {"along b": 1.6, "at 7° from the normal to the ab plane": 7.3, "at 7° from a": 21}, "hole_density_of_states_mass_mₑ": 6.2, "effective_density_of_valence_states_at_300_K_per_cm3": 3.9e+20, "valence_top_at": "near k = (0.47, 0.47, 0.01)", "distance_to_the_next_valence_band_eV": 0.0}, "ground_state": {"method": "r²SCAN+rVV10", "program": "dft", "energy_above_hull_meV_per_atom": 273, "magnetic_order": "none"}, "notes_on_the_results": {"notes": ["The remaining notes are on the crystal's structure and ground state.", "Its volume ends 6% smaller than in the measured structure from which it began. The calculation leaves out thermal and zero-point expansion."], "on_the_method": {"known_error": "We have no test on crystals of molecules or on bands as narrow as its electrons' and holes', whose masses depend strongly on the functional, and whose real carriers often hop as small polarons."}}, "run_times": {"this_property": ["r²SCAN+rVV10 single point with band energies, 7 runs (40 atoms, 24 k-points): from 8 s (bands at 1 k-point) to 47 s (bands at 320 k-points) on 16 vCPUs (Intel Xeon), summing to 3.6 min.", "BoltzTraP2, band interpolation and Boltzmann transport (40 atoms, 8 bands, 731 irreducible k-points): 21 s on 4 vCPUs (Intel Xeon).", "Together these used 59 vCPU-minutes."]}}